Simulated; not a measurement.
{"formula": "C18H24CuN2O16S2", "space_group": "P-1", "property": "refractive index and optical absorption", "method": {"name": "r²SCAN+rVV10 by independent particles, moved to HSE06's gap, without excitons, local fields, phonons or spin–orbit coupling", "program": "dft", "known_error": "We have no test on magnets, and in our tests on 54 other crystals with direct gaps over 1.2 eV, it missed the refractive index measured below the gap by 3% on average."}, "notes": ["The onsets share the error of HSE06's gap. In our tests on nine magnetic oxides of copper, HSE06's gap was always wider than the measured one, by 1.4 eV on average.", "The remaining notes are on the crystal's structure and ground state.", "r²SCAN binds monovalent Cu in oxides too weakly against divalent Cu and the metal, by about 0.1 eV for each Cu atom in our test against measurement. So it makes Cu₂O unstable against CuO and Cu, though the real one is stable.", "Without a U, the gap in r²SCAN+rVV10 of a compound with moments on an open d shell can be several times too narrow.", "r²SCAN+rVV10 can choose the wrong magnetic order, or give one to a crystal that really has none."], "caution": "Some of these results are doubtful; see the notes after them.", "structure": {"cell": {"a": 5.095, "b": 5.437, "c": 20.938, "alpha": 84.3, "beta": 88.91, "gamma": 84.54}, "sites": [["N", "2i", 0.1334, 0.5624, 0.1903], ["H", "2i", 0.0183, 0.5306, 0.3597], ["H", "2i", 0.0638, 0.4258, 0.7996], ["H", "2i", 0.0836, 0.1652, 0.441], ["H", "2i", 0.2752, 0.18, 0.1952], ["H", "2i", 0.2508, 0.6393, 0.9711], ["H", "2i", 0.2087, 0.0859, 0.6575], ["H", "2i", 0.2736, 0.2917, 0.9035], ["H", "2i", 0.2745, 0.7297, 0.7386], ["H", "2i", 0.3201, 0.5103, 0.5322], ["H", "2i", 0.4044, 0.7335, 0.0293], ["H", "2i", 0.4367, 0.3803, 0.1392], ["H", "2i", 0.4693, 0.047, 0.9109], ["Cu", "1a", 0, 0, 0], ["C", "2i", 0.0678, 0.2803, 0.109], ["C", "2i", 0.1862, 0.3947, 0.3562], ["C", "2i", 0.223, 0.1917, 0.4017], ["C", "2i", 0.2456, 0.3447, 0.1604], ["C", "2i", 0.3677, 0.4214, 0.3059], ["C", "2i", 0.3775, 0.9521, 0.6533], ["C", "2i", 0.4402, 1.0172, 0.3966], ["C", "2i", 0.4139, 0.7501, 0.6992], ["C", "2i", 0.4686, 0.7953, 0.4437], ["O", "2i", 0.1406, 0.8642, 0.2695], ["O", "2i", 0.1721, 0.1201, 0.0737], ["O", "2i", 0.1639, 0.6214, 0.8947], ["O", "2i", 0.2314, 0.6889, 0.0153], ["O", "2i", 0.3031, 0.7577, 0.4865], ["O", "2i", 0.3478, 0.1565, 0.9339], ["O", "2i", 0.3205, 0.3573, 0.5643], ["O", "2i", 0.4424, 0.2852, 0.7848], ["S", "2i", 0.306, 0.6667, 0.2443]], "relaxed_in": "r²SCAN+rVV10", "starting_structure": "a measured one from the Crystallography Open Database"}, "values": {"refractive_index_at_long_wavelengths": 1.64, "electronic_permittivity": 2.7, "refractive_index_at_589_nm": 1.66, "refractive_index_at_589_nm_by_polarisation": {"at 47° from b": 1.53, "at 35° from c": 1.71, "at 44° from b": 1.74}, "birefringence_at_long_wavelengths": 0.193, "birefringence_at_589_nm": 0.206, "abbe_number": 46, "onset_of_direct_absorption_at_1_per_μm_eV": 5.39, "onset_above_band_gap_eV": 1.17, "onset_of_direct_absorption_at_10_per_μm_eV": 6.06, "direct_absorption_at_589_nm_per_μm": 0, "efficiency_of_an_ideal_solar_cell_0.5_μm_thick_by_direct_absorption_percent": 0.0}, "ground_state": {"method": "r²SCAN+rVV10", "program": "dft", "energy_above_hull_meV_per_atom": 182, "magnetic_order": "ferromagnetic", "kind_of_order_is_decided_in_this_method": false}, "notes_on_the_results": {"notes": ["Every transition is moved up by 2.54 eV, which makes the least direct gap 4.22 eV, as in HSE06. That is also its band gap.", "The transition across r²SCAN+rVV10's least direct gap, at Γ, is forbidden or nearly so: its Kane energy 2|p|²/m is under 0.01 eV. The first transition at that point whose mean Kane energy is 1 eV or more lies 2.04 eV higher.", "Direct absorption that is under 1 per μm, but can still matter in a thick piece, begins at the least direct gap of 4.22 eV.", "Some polarisation reaches 1 per μm at 5.36 eV, and at 6.03 eV all of them do, a spread of 0.67 eV. The first polarisation lies at 26° from c and the last at 44° from a, 83° apart. In between, the strongest absorption falls back to 1.4 per μm, at 5.68 eV.", "Up to 11 eV, the mean ε₂, smoothed by 0.1 eV, has peaks of 2.9 at 6.4 eV, 3.3 at 8.0 eV and 1.2 at 9.6 eV.", "The shift exceeds the gap that it corrects, so the strength of the absorption near the edge is uncertain. Where that absorption is strong, the index is uncertain too, even at long wavelengths. In a magnet one shift for all transitions is crude, and those within an ion's own shell, which colour many such crystals, are missing. Local fields, which are strong in a molecule or a molecular ion, would lower the index most along its bonds, and can halve the birefringence, though they hardly changed a carbonate's.", "The remaining notes are on the crystal's structure and ground state.", "Its volume ends 7% smaller than in the measured structure from which it began. The calculation leaves out thermal and zero-point expansion.", "The magnetic order is undecided, since the lowest states are too close to rank with confidence.", "The gap depends on the order: in r²SCAN+rVV10 and on the same k-points, another state, with opposed spins and no net moment, has a gap that is 0.10 eV wider."]}, "run_times": {"this_property": ["HSE06 single point with band energies (63 atoms, 16 k-points, bands at 5 k-points, spin-polarised): 1.7 min on 32 vCPUs (Intel Xeon).", "r²SCAN+rVV10 single point with independent-particle optics (63 atoms, 72 k-points, 36-point k-mesh for the optics, 262 bands, k·p interpolation between the k-points, spin-polarised): 4.0 min on 16 vCPUs (Intel Xeon).", "r²SCAN+rVV10 single point with independent-particle optics (63 atoms, 72 k-points, 1 k-point for the optics, 80 empty bands, spin-polarised): 4.1 min on 16 vCPUs (Intel Xeon).", "Together these used 3.0 vCPU-hours."]}}